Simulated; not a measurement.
{"formula": "HfTaVO6", "space_group": "P4_2nm", "property": "band gap and magnetic moments under pressure", "method": {"name": "r²SCAN+U (U = 1 eV on V), from cells of slightly less and more volume with the shape and atoms relaxed, at 0 K", "program": "dft", "known_error": "In our tests of r²SCAN on nine mostly stiff crystals without moments, the gap's dE/d ln V was on average 1.0 eV from the measured one and its dE/dP 7 meV per GPa, though a soft crystal's error per GPa can be many times that, and those tests say nothing of a magnet's slopes."}, "notes": ["The slopes leave out spin–orbit coupling, which can change them.", "The remaining notes are on the crystal's structure and ground state.", "In our tests on oxides, the gap in r²SCAN with a U missed measured ones by 0.5 eV on average, and was about as often too wide as too narrow.", "r²SCAN+U can choose the wrong magnetic order, or give one to a crystal that really has none."], "structure": {"cell": {"a": 4.733, "c": 9.319}, "sites": [["Hf", "2a", 0, 0, 0], ["Ta", "2a", 0, 0, 0.3367], ["V", "2a", 0, 0, 0.6696], ["O", "4c", 0.1913, 0.1913, 0.499], ["O", "4c", 0.1979, 0.1979, 0.1763], ["O", "4c", 0.2028, 0.2028, 0.8332]], "relaxed_in": "r²SCAN+U (U = 1 eV on V)", "starting_structure": "a calculated one from the Alexandria database"}, "values": {"gap_slope_with_pressure_meV_per_GPa": -6.1, "gap_slope_with_log_volume_eV": 1.39, "least_direct_gap_slope_with_log_volume_eV": 1.39, "log_moment_slope_with_log_volume": 0.19, "hydrostatic_bulk_modulus_GPa": 227}, "ground_state": {"method": "r²SCAN+U", "program": "dft", "energy_above_hull_meV_per_atom": 25, "band_gap_eV": 1.52, "band_gap_with_spin_orbit_eV": 1.5, "magnetic_order": "antiferromagnetic"}, "notes_on_the_results": {"notes": ["With 2% less and more volume (steps of 0.02 in ln V), and the shape and atoms relaxed, in the same magnetic order, the pressure changes by +4.76 and −4.34 GPa, which is a bulk modulus of 227 GPa. Each 1% of volume changes a by 0.38% and c by 0.24%.", "The r²SCAN+U gap changes by −29 meV when squeezed and by +27 meV when stretched, so dE/d ln V is 1.39 eV and dE/dP is −6.1 meV per GPa.", "The gap stays direct, so the least direct gap has nearly the same slope.", "The integral of the spin density's size, which is 0.23 μB per atom, changes by −0.38% when squeezed and by +0.38% when stretched, so d ln m/d ln V is 0.19."]}, "run_times": {"this_property": ["r²SCAN+U relaxation in a fixed cell, 7 runs (36 atoms, 90 k-points, spin-polarised): from 2.0 min (2 steps) to 4.0 min (7 steps) on 16 vCPUs (AMD EPYC), summing to 19 min.", "r²SCAN+U single point with band energies, 3 runs (36 atoms, 90 k-points, spin-polarised): from 1.9 min (bands at 69 k-points) to 2.7 min (bands at 81 k-points) on 16 vCPUs (AMD EPYC), summing to 6.4 min.", "Together these used 6.9 vCPU-hours."]}}